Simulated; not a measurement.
{"formula": "GaBO3", "space_group": "R-3c", "property": "an insulator's gap by self-consistent GW, the same whatever the starting functional", "method": {"name": "QSGW, starting from the crystal as relaxed in r²SCAN", "program": "VASP 6.6.1; our DFT code", "as_run": ["QSGW, by VASP on top of our DFT code's G₀W₀, on the structure that r²SCAN relaxed in our DFT code, without spin–orbit coupling or phonons. Starting from HSE06, the levels and orbitals are iterated in both G and the screening."], "by_quantity": ["band gap, least direct gap: QSGW"], "in_general": "Quasiparticle self-consistent GW iterates the levels and orbitals until they reproduce themselves, so it doesn't depend on the starting functional. Its screening lacks the attraction between electrons and holes and is too weak, so its gaps were 0.55 eV wider than measured ones on average over 154 crystals (Großmann and colleagues, 2025). Spin–orbit coupling and phonons, which both narrow gaps, are left out. Our DFT code calculates the first step and VASP the further cycles. Our own scripts extrapolate the first step in plane waves and k-points, add the cycles' change, corrected for their coarse mesh, and interpolate onto denser bands."}, "notes": ["QSGW, by VASP on top of our DFT code's G₀W₀, on the structure that r²SCAN relaxed in our DFT code, without spin–orbit coupling or phonons. Starting from HSE06, the levels and orbitals are iterated in both G and the screening."], "values": {"band_gap_by_QSGW_in_eV": 8.68, "least_direct_gap_by_QSGW_in_eV": 8.68}, "structure": {"cell": {"a": 4.572, "c": 14.198}, "sites": [["Ga", "6b", 0, 0, 0], ["B", "6a", 0, 0, 0.25], ["O", "18e", 0.301, 0, 0.25]], "relaxed_in": "r²SCAN", "starting_structure": "a measured one from the Crystallography Open Database"}, "notes_on_the_results": {"notes": ["Band gap by QSGW: 8.68 eV, direct, at Γ. Other k-points, in another valley or along a flat band, lie so near an edge in energy that whether the gap is direct is too close to tell. Taken at face value, the valence band is 0.01 eV lower at a point near k = (0.13, 0, 0.33) than at Γ. Here k is in the reciprocal axes of the conventional cell.", "Between the two edge states HSE06 gives a gap of 6.26 eV, one step of GW from it gives 7.76 and QSGW gives 8.68."], "on_the_method": {"caveats": ["The numerical error is about ±0.11 eV, its largest part from the cycles' basis."], "uncertainty_of_the_calculation": {"band gap": "0.11 eV"}}}, "run_times": {"this_calculation": ["Our DFT code, G₀W₀@HSE06 quasiparticle energies with their ground state, 2 runs (10 atoms, 229 bands, 100 eV screening cutoff): 34 s (32 k-points) and 52 s (4×4×4 k-mesh) on 4 vCPUs (Intel Xeon).", "Our DFT code, G₀W₀@r²SCAN quasiparticle energies with their ground state, 3 runs (10 atoms, 2×2×2 k-mesh): from 11 s (229 bands, 100 eV screening cutoff) to 29 s (858 bands, 260 eV screening cutoff) on 4 vCPUs (Intel Xeon), summing to 60 s.", "Our DFT code, G₀W₀@r²SCAN quasiparticle energies with their ground state (10 atoms, 2×2×2 k-mesh, 1,599 bands, 400 eV screening cutoff): 32 s on 16 vCPUs (Intel Xeon).", "Our DFT code, r²SCAN single point with band energies (10 atoms, 100 k-points, bands at 9 k-points): 5 s on 4 vCPUs (Intel Xeon)."]}}